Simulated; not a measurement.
{"series": "Responses to fields and strains: HfO2 with n Ti on cation sites, in a cell of 32 formula units, as a (001) film at -2% strain", "what_changes": "the number n", "about": "These values are gathered from the members' own records, and the series may have further members that aren't given here. A pair of members is compared in the methods that have both. The methods disagree on it if two put it in opposite orders, each by more than any stated margin, and it's otherwise too close to tell if one is within that margin. Signs are counted likewise. A percentage is null where the mean size is within the margin. Agreement between methods doesn't show that they're right.", "quantities": [{"quantity": "the polar phase's static permittivity normal to the film", "methods_and_checks": ["DFT, for one domain at 0 K, from structures that the learned potential PET-MAD proposed. Each functional has its own relaxations. Against measurements, the static permittivity of stress-free cells in r²SCAN+rVV10 had errors of −31 to +145% (8 values) in HfO2 and its alloys and −11 to +27% (6 values) in ZrO2 and its alloys."], "members": [{"member": "n = 0 (Hf32O64)", "r²SCAN+rVV10": 20.4, "r²SCAN": 20.9, "PBEsol": 21.3, "LDA": 20.2}, {"member": "n = 2 (Hf30Ti2O64)", "r²SCAN+rVV10": 21.9, "r²SCAN": 22.6, "PBEsol": 22.7, "LDA": 21.3}, {"member": "n = 4 (Hf28Ti4O64)", "r²SCAN+rVV10": 23.5, "r²SCAN": 24.8, "PBEsol": 24.2, "LDA": 22.4}], "agreement": {"margin": 0.2, "all methods": {"on_each_member's_sign": {"agree": 3, "disagree": 0}, "on_each_pair's_order": {"agree": 3, "disagree": 0}}, "r²SCAN against r²SCAN+rVV10": {"on_each_member's_sign": {"agree": 3, "disagree": 0}, "on_each_pair's_order": {"agree": 3, "disagree": 0}, "mean_difference": 0.833, "mean_absolute_difference_as_percent_of_the_mean_size": 3.8, "mean_absolute_difference_in_changes_between_members_as_percent_of_their_mean_size": 25.8}, "PBEsol against r²SCAN+rVV10": {"on_each_member's_sign": {"agree": 3, "disagree": 0}, "on_each_pair's_order": {"agree": 3, "disagree": 0}, "mean_difference": 0.8, "mean_absolute_difference_as_percent_of_the_mean_size": 3.6, "mean_absolute_difference_in_changes_between_members_as_percent_of_their_mean_size": 6.5}, "LDA against r²SCAN+rVV10": {"on_each_member's_sign": {"agree": 3, "disagree": 0}, "on_each_pair's_order": {"agree": 3, "disagree": 0}, "mean_difference": -0.633, "mean_absolute_difference_as_percent_of_the_mean_size": 2.9, "mean_absolute_difference_in_changes_between_members_as_percent_of_their_mean_size": 29.0}}}, {"quantity": "the polar phase's e33, in C/m²", "methods_and_checks": ["DFT, for one domain at 0 K, from structures that the learned potential PET-MAD proposed. Each functional has its own relaxations. Signs are for an axis along the polarisation, as counted from the fluorite structure. This quantity wasn't checked against measurements in HfO2 or ZrO2."], "members": [{"member": "n = 0 (Hf32O64)", "r²SCAN+rVV10": -0.82, "r²SCAN": -0.65, "PBEsol": -0.75, "LDA": -0.92}, {"member": "n = 2 (Hf30Ti2O64)", "r²SCAN+rVV10": -0.76, "r²SCAN": -0.64, "PBEsol": -0.69, "LDA": -0.86}, {"member": "n = 4 (Hf28Ti4O64)", "r²SCAN+rVV10": -0.72, "r²SCAN": -0.69, "PBEsol": -0.64, "LDA": -0.79}], "agreement": {"margin": 0.015, "all methods": {"on_each_member's_sign": {"agree": 3, "disagree": 0}, "on_each_pair's_order": {"agree": 0, "disagree": 2, "too_close_to_tell": 1}}, "r²SCAN against r²SCAN+rVV10": {"on_each_member's_sign": {"agree": 3, "disagree": 0}, "on_each_pair's_order": {"agree": 0, "disagree": 2, "too_close_to_tell": 1}, "mean_difference": 0.107, "mean_absolute_difference_as_percent_of_the_mean_size": 13.9, "mean_absolute_difference_in_changes_between_members_as_percent_of_their_mean_size": 140.0}, "PBEsol against r²SCAN+rVV10": {"on_each_member's_sign": {"agree": 3, "disagree": 0}, "on_each_pair's_order": {"agree": 3, "disagree": 0}, "mean_difference": 0.0733, "mean_absolute_difference_as_percent_of_the_mean_size": 9.6, "mean_absolute_difference_in_changes_between_members_as_percent_of_their_mean_size": 10.0}, "LDA against r²SCAN+rVV10": {"on_each_member's_sign": {"agree": 3, "disagree": 0}, "on_each_pair's_order": {"agree": 3, "disagree": 0}, "mean_difference": -0.09, "mean_absolute_difference_as_percent_of_the_mean_size": 11.7, "mean_absolute_difference_in_changes_between_members_as_percent_of_their_mean_size": 30.0}}}, {"quantity": "the polar phase's d33 with its plane clamped, in pm/V", "methods_and_checks": ["DFT, for one domain at 0 K, from structures that the learned potential PET-MAD proposed. Each functional has its own relaxations. Signs are for an axis along the polarisation, as counted from the fluorite structure. This quantity wasn't checked against measurements in HfO2 or ZrO2."], "members": [{"member": "n = 0 (Hf32O64)", "r²SCAN+rVV10": -1.87, "r²SCAN": -1.47, "PBEsol": -1.77, "LDA": -2.09}, {"member": "n = 2 (Hf30Ti2O64)", "r²SCAN+rVV10": -1.75, "r²SCAN": -1.47, "PBEsol": -1.66, "LDA": -1.96}, {"member": "n = 4 (Hf28Ti4O64)", "r²SCAN+rVV10": -1.67, "r²SCAN": -1.63, "PBEsol": -1.55, "LDA": -1.82}], "agreement": {"margin": 0.05, "all methods": {"on_each_member's_sign": {"agree": 3, "disagree": 0}, "on_each_pair's_order": {"agree": 0, "disagree": 2, "too_close_to_tell": 1}}, "r²SCAN against r²SCAN+rVV10": {"on_each_member's_sign": {"agree": 3, "disagree": 0}, "on_each_pair's_order": {"agree": 0, "disagree": 2, "too_close_to_tell": 1}, "mean_difference": 0.24, "mean_absolute_difference_as_percent_of_the_mean_size": 13.6, "mean_absolute_difference_in_changes_between_members_as_percent_of_their_mean_size": 180.0}, "PBEsol against r²SCAN+rVV10": {"on_each_member's_sign": {"agree": 3, "disagree": 0}, "on_each_pair's_order": {"agree": 3, "disagree": 0}, "mean_difference": 0.103, "mean_absolute_difference_as_percent_of_the_mean_size": 5.9, "mean_absolute_difference_in_changes_between_members_as_percent_of_their_mean_size": 15.0}, "LDA against r²SCAN+rVV10": {"on_each_member's_sign": {"agree": 3, "disagree": 0}, "on_each_pair's_order": {"agree": 3, "disagree": 0}, "mean_difference": -0.193, "mean_absolute_difference_as_percent_of_the_mean_size": 11.0, "mean_absolute_difference_in_changes_between_members_as_percent_of_their_mean_size": 35.0}}}, {"quantity": "the tetragonal phase's static permittivity normal to the film, with its fourfold axis along the film's normal", "methods_and_checks": ["DFT, for one domain at 0 K, from structures that the learned potential PET-MAD proposed. Each functional has its own relaxations. Against measurements, the static permittivity of stress-free cells in r²SCAN+rVV10 had errors of −31 to +145% (8 values) in HfO2 and its alloys and −11 to +27% (6 values) in ZrO2 and its alloys."], "members": [{"member": "n = 0 (Hf32O64)", "r²SCAN+rVV10": 16.5, "r²SCAN": 16.4, "PBEsol": 17.6, "LDA": 17.8}, {"member": "n = 2 (Hf30Ti2O64)", "note": "In every method the tetragonal cell has distorted with the cell's own period, and only 27 to 43% of the Hf and Zr that could have eight bonds keep them. That can halve its permittivity.", "r²SCAN+rVV10": 18.3, "r²SCAN": 18.4, "PBEsol": 19.6, "LDA": 19.6}, {"member": "n = 4 (Hf28Ti4O64)", "note": "In every method the tetragonal cell has distorted with the cell's own period, and only 29 to 39% of the Hf and Zr that could have eight bonds keep them. That can halve its permittivity.", "r²SCAN+rVV10": 18.7, "PBEsol": 20.0, "LDA": 19.8}], "agreement": {"margin": 0.2, "all methods": {"on_each_member's_sign": {"agree": 3, "disagree": 0}, "on_each_pair's_order": {"agree": 2, "disagree": 0, "too_close_to_tell": 1}}, "PBEsol against r²SCAN+rVV10": {"on_each_member's_sign": {"agree": 3, "disagree": 0}, "on_each_pair's_order": {"agree": 3, "disagree": 0}, "mean_difference": 1.23, "mean_absolute_difference_as_percent_of_the_mean_size": 6.9, "mean_absolute_difference_in_changes_between_members_as_percent_of_their_mean_size": 9.1}, "LDA against r²SCAN+rVV10": {"on_each_member's_sign": {"agree": 3, "disagree": 0}, "on_each_pair's_order": {"agree": 2, "disagree": 0, "too_close_to_tell": 1}, "mean_difference": 1.23, "mean_absolute_difference_as_percent_of_the_mean_size": 6.9, "mean_absolute_difference_in_changes_between_members_as_percent_of_their_mean_size": 9.1}, "r²SCAN against r²SCAN+rVV10": {"on_each_member's_sign": {"agree": 2, "disagree": 0}, "on_each_pair's_order": {"agree": 1, "disagree": 0}, "mean_difference": 0.0, "mean_absolute_difference_as_percent_of_the_mean_size": 0.6, "mean_absolute_difference_in_changes_between_members_as_percent_of_their_mean_size": 11.1}}}, {"quantity": "the monoclinic phase's static permittivity normal to the film, with its long axis (when stress-free) along the film's normal and its twofold axis in the film's plane", "methods_and_checks": ["DFT, for one domain at 0 K, from structures that the learned potential PET-MAD proposed. Each functional has its own relaxations. Against measurements, the static permittivity of stress-free cells in r²SCAN+rVV10 had errors of −31 to +145% (8 values) in HfO2 and its alloys and −11 to +27% (6 values) in ZrO2 and its alloys."], "members": [{"member": "n = 0 (Hf32O64)", "r²SCAN+rVV10": 14.3, "r²SCAN": 14.5, "PBEsol": 14.9, "LDA": 14.2}, {"member": "n = 2 (Hf30Ti2O64)", "r²SCAN+rVV10": 15.0, "r²SCAN": 15.3, "PBEsol": 15.5, "LDA": 14.8}, {"member": "n = 4 (Hf28Ti4O64)", "r²SCAN+rVV10": 15.5, "r²SCAN": 15.9, "PBEsol": 16.1, "LDA": 15.3}], "agreement": {"margin": 0.2, "all methods": {"on_each_member's_sign": {"agree": 3, "disagree": 0}, "on_each_pair's_order": {"agree": 3, "disagree": 0}}, "r²SCAN against r²SCAN+rVV10": {"on_each_member's_sign": {"agree": 3, "disagree": 0}, "on_each_pair's_order": {"agree": 3, "disagree": 0}, "mean_difference": 0.3, "mean_absolute_difference_as_percent_of_the_mean_size": 2.0, "mean_absolute_difference_in_changes_between_members_as_percent_of_their_mean_size": 16.7}, "PBEsol against r²SCAN+rVV10": {"on_each_member's_sign": {"agree": 3, "disagree": 0}, "on_each_pair's_order": {"agree": 3, "disagree": 0}, "mean_difference": 0.567, "mean_absolute_difference_as_percent_of_the_mean_size": 3.8, "mean_absolute_difference_in_changes_between_members_as_percent_of_their_mean_size": 8.3}, "LDA against r²SCAN+rVV10": {"on_each_member's_sign": {"agree": 3, "disagree": 0}, "on_each_pair's_order": {"agree": 3, "disagree": 0}, "mean_difference": -0.167, "mean_absolute_difference_as_percent_of_the_mean_size": 1.1, "mean_absolute_difference_in_changes_between_members_as_percent_of_their_mean_size": 8.3}}}]}